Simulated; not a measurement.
{"formula": "Hf3CoN", "space_group": "Cmcm", "property": "relaxed structure and formation energy", "method": {"name": "r²SCAN", "program": "dft", "known_error": "On magnetic metals in our tests, it missed measured formation enthalpies by 0.08 eV per atom and volumes by 2% on average. Its competing phases and elements may have used any of our builds. Put on one zero, their energies agreed within 0.13 meV per atom in nine of ten, but about one magnetic run in fifty ended in another state."}, "notes": ["A learned potential took the relaxation's first steps, and DFT finished it. No distortion of lower symmetry was looked for, except any that an order of spins or orbitals brings, so the crystal may be unstable against one.", "The values with spin–orbit coupling rest on a further run, with no atom moved and the spins started along c. All the others leave it out.", "The hull is built from a list of measured and predicted phases of these elements, in the same method. Most of those were relaxed by a learned potential and then loosely by DFT, which in a few left the potential's cell as it was.", "In our tests the cohesive energies of 22 transition metals missed by 0.4 eV per atom on average, and a compound carries its elements' errors in proportion.", "The states at the Fermi level are averaged over about 0.1 eV.", "A label such as Hf1 counts that element's sites, in the structure's order.", "Our list of phases has no other structure of this formula, so none was compared.", "r²SCAN can give a metal moments that are too large, or that the real one lacks, and can choose the wrong order."], "structure": {"cell": {"a": 3.237, "b": 11.065, "c": 8.641}, "sites": [["Hf", "4c", 0, 0.0636, 0.25], ["Hf", "8f", 0, 0.3665, 0.0637], ["Co", "4c", 0, 0.7473, 0.25], ["N", "4a", 0, 0, 0]], "relaxed_in": "r²SCAN", "before_relaxation": {"source": "a calculated one, made by putting other elements into a structure from the Materials Project or the Crystallography Open Database and relaxing it with the learned potential PET-OMat", "space_group": "Cmcm", "cell": {"a": 3.243, "b": 11.093, "c": 8.666}, "sites": [["Hf", "4c", 0, 0.0652, 0.25], ["Hf", "8f", 0, 0.3666, 0.0629], ["Co", "4c", 0, 0.7484, 0.25], ["N", "4a", 0, 0, 0]]}}, "values": {"formation_energy_eV_per_atom": -1.006, "energy_above_hull_meV_per_atom": 0, "cohesive_energy_eV_per_atom": 6.73, "band_gap_eV": 0.0, "states_at_fermi_level_per_eV_per_atom": 0.35, "unenhanced_sommerfeld_coefficient_mJ_per_K2_per_mol_of_atoms": 0.83, "density_g_per_cm3": 13.06, "volume_Å3_per_atom": 15.48, "magnetic_order": "ferromagnetic", "kind_of_order_is_decided_in_this_method": true, "net_moment_μB_per_formula_unit": 0.72, "formation_energy_with_spin_orbit_eV_per_atom": -1.009, "band_gap_with_spin_orbit_eV": 0.0, "states_at_fermi_level_with_spin_orbit_per_eV_per_atom": 0.36, "dimensions_of_bonding": 3, "is_polar": false, "nearest_neighbours_Å": {"Hf–N": 2.26, "Hf–Co": 2.6}, "neighbours": {"Hf1": "2 N at 2.27 Å (144° apart), 2 Co at 2.60 Å and 10 Hf (4 at 3.16, 2 at 3.24 and 4 at 3.25 Å)", "Hf2": "2 N at 2.26 Å (92° apart), 3 Co (2 at 2.64 and 1 at 2.99 Å) and 10 Hf at 3.15 to 3.25 Å", "Co": "8 Hf (2 at 2.60, 4 at 2.64 and 2 at 2.99 Å)", "N": "6 Hf (4 at 2.26 and 2 at 2.27 Å) [NHf₆ octahedron]"}, "shortest_distances_of_other_pairs_Å": {"Co–Co": 3.24}, "lowest_mixture_of_other_formulas": [{"formula": "Hf4CoN2", "space_group": "Cmcm", "share_of_atoms": 0.467, "formation_energy_eV_per_atom": -1.27, "structure_is_from": "Alexandria"}, {"formula": "HfCo", "space_group": "Pm-3m", "share_of_atoms": 0.267, "formation_energy_eV_per_atom": -0.412, "structure_is_from": "the Materials Project"}, {"formula": "Hf3N", "space_group": "P6_322", "share_of_atoms": 0.267, "formation_energy_eV_per_atom": -1.051, "structure_is_from": "Alexandria"}], "energy_above_that_mixture_meV_per_atom": -23}, "notes_on_the_results": {"notes": ["The formation energy is relative to hcp Hf, ferromagnetic fcc Co (lower in r²SCAN than its usual form) and N₂ molecules.", "The relaxed crystal is itself among the listed phases, one from Alexandria."]}, "run_times": {"relaxation_and_ground_state": ["The learned potential PET-OMat, first guess at the structure, which DFT may not use (10 atoms): 9 s on 4 vCPUs (AMD EPYC).", "r²SCAN single point, 6 runs (10 atoms): from 14 s (288 k-points, light settings) to 48 s (288 k-points, spin-polarised, light settings) on 4 vCPUs (AMD EPYC), summing to 3.0 min.", "r²SCAN single point, 13 runs (spin-polarised): from 14 s (10 atoms, 384 k-points, light settings) to 2.8 min (40 atoms, 96 k-points, light settings) on 16 vCPUs (AMD EPYC), summing to 13 min.", "r²SCAN relaxation, 4 runs (spin-polarised): from 28 s (10 atoms, 288 k-points, 6 steps) to 60 s (20 atoms, 160 k-points, 4 steps) on 16 vCPUs (AMD EPYC), summing to 3.0 min.", "r²SCAN single point with band energies (10 atoms, 600 k-points, bands at 238 k-points, spin-polarised): 26 s on 16 vCPUs (AMD EPYC).", "r²SCAN single point with density of states (10 atoms, 108 k-points, 864-point k-mesh for the density of states, spin-polarised): 23 s on 16 vCPUs (AMD EPYC).", "r²SCAN+SOC single point with density of states (10 atoms, 108 k-points, 864-point k-mesh for the density of states): 54 s on 16 vCPUs (AMD EPYC).", "Together these used 4.9 vCPU-hours."]}}